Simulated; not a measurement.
{"series": "Capture at the levels of Ca_Al in wurtzite AlN", "what_changes": "the charge", "about": "These values are gathered from the members' own records, and the series may have further members that aren't given here. A pair of members is compared in the methods that have both. The methods disagree on it if two put it in opposite orders, each by more than any stated margin, and it's otherwise too close to tell if one is within that margin. Signs are counted likewise. A percentage is null where the mean size is within the margin. Agreement between methods doesn't show that they're right.", "quantities": [{"quantity": "the level above the valence band, in eV", "methods_and_checks": ["DFT, in supercells of 120 to 224 sites, with the screened hybrid HSE06, r²SCAN with 1/ε∞ of exact exchange (DD-r²SCAN), the middle-range hybrid HISS and plain r²SCAN. Each has its own band edges and its own curves, along the line between the two charges' minima. A small v is a vacancy. HSE06's levels passed their lab check, missing 55 measured ones, mostly in Si, Ge and GaN, by 0.13 eV on average (10% of the gap), while HISS's and r²SCAN's failed it. HSE06's differences within a host missed by 0.14 eV, nearly their own mean size, its only three in oxides were about 0.4 eV too shallow, and no gate oxide or silicon nitride was checked."], "members": [{"member": "(+1/0)", "note": "Its own record has further notes.", "HSE06": 0.46, "HISS": 0.91, "r²SCAN": 0.04}, {"member": "(0/-1)", "note": "Its own record has further notes.", "HSE06": 1.02, "DD-r²SCAN": 1.56, "HISS": 1.46, "r²SCAN": 0.59}]}, {"quantity": "the mean of the two charges' relaxation energies, in eV", "methods_and_checks": ["DFT, in supercells of 120 to 224 sites, with the screened hybrid HSE06, r²SCAN with 1/ε∞ of exact exchange (DD-r²SCAN), the middle-range hybrid HISS and plain r²SCAN. Each has its own band edges and its own curves, along the line between the two charges' minima. A small v is a vacancy. These missed their lab check: 20 in HSE06, mostly in GaN, were too large by 0.17 eV on average (53% of their mean), as an offset and not a factor, though changes within a host were good to 28%."], "members": [{"member": "(+1/0)", "note": "Its own record has further notes. r²SCAN's rests on an extended curve.", "HSE06": 0.67, "DD-r²SCAN": 0.84, "HISS": 0.91, "r²SCAN": 0.39}, {"member": "(0/-1)", "note": "Its own record has further notes.", "HSE06": 0.74, "DD-r²SCAN": 0.86, "HISS": 0.92, "r²SCAN": 0.53}], "agreement": {"margin": 0.03, "all methods": {"on_each_member's_sign": {"agree": 2, "disagree": 0}, "on_each_pair's_order": {"agree": 0, "disagree": 0}}, "DD-r²SCAN against HSE06": {"on_each_member's_sign": {"agree": 2, "disagree": 0}, "on_each_pair's_order": {"agree": 0, "disagree": 0}, "mean_difference": 0.145, "mean_absolute_difference_as_percent_of_the_mean_size": 20.6, "mean_absolute_difference_in_changes_between_members_as_percent_of_their_mean_size": 71.4}, "HISS against HSE06": {"on_each_member's_sign": {"agree": 2, "disagree": 0}, "on_each_pair's_order": {"agree": 0, "disagree": 0}, "mean_absolute_difference_as_percent_of_the_mean_size": 29.8, "mean_absolute_difference_in_changes_between_members_as_percent_of_their_mean_size": 85.7}, "r²SCAN against HSE06": {"on_each_member's_sign": {"agree": 2, "disagree": 0}, "on_each_pair's_order": {"disagree": 0}, "mean_difference": -0.245, "mean_absolute_difference_as_percent_of_the_mean_size": 34.8, "mean_absolute_difference_in_changes_between_members_as_percent_of_their_mean_size": 100.0}}}, {"quantity": "the classical barrier to capturing a hole, in eV, where the level is in the gap and the curves give one under 2.5", "methods_and_checks": ["DFT, in supercells of 120 to 224 sites, with the screened hybrid HSE06, r²SCAN with 1/ε∞ of exact exchange (DD-r²SCAN), the middle-range hybrid HISS and plain r²SCAN. Each has its own band edges and its own curves, along the line between the two charges' minima. A small v is a vacancy. These missed their lab check: half of 16 in HSE06 were 0.12 to 2.3 eV where the measured activation energy is under 0.09, so a high one doesn't show that the real capture is slow."], "members": [{"member": "(+1/0)", "note": "Its own record has further notes. HSE06's and DD-r²SCAN's rest on an extended curve.", "HSE06": 0.02, "DD-r²SCAN": 0.01, "HISS": 0.0, "r²SCAN": 0.08}, {"member": "(0/-1)", "note": "Its own record has further notes. HSE06's, DD-r²SCAN's, HISS's and r²SCAN's rest on an extended curve.", "HSE06": 0.04, "r²SCAN": 0.04}]}]}